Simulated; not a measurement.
{"material": "I4₁md NbP(001) on Cmcm TiSi₂(010)", "family": "joints between two conductors", "design": {"substrate": "TiSi2 Cmcm", "film": "NbP", "fit": 1}, "method": "One abrupt interface between two stoichiometric slabs in vacuum, at 0 K, with the film strained to the substrate. Indices are on the axes of each space group's standard setting. Each crystal was relaxed beforehand in r²SCAN+rVV10 in VASP. The learned potential PET-MAD ranked its faces and endings, and with D3 chose the arrangement, and but for magnetic metals and some other magnets set the film's thinning and inner displacements and each slab's far face, which DFT holds as they are. r²SCAN+rVV10 in our DFT code (PAW, 480 eV, dipole correction) relaxed up to 6 Å on each side of the interface, and the same atoms of each slab alone, for up to three pairs of endings. The values are those of the pair with the highest work of separation less the cost of its two cuts, which is the potential's less what the bare slabs gain in DFT. That pair's bare substrate is then looked up in a table, made once beforehand, of the slabs that this library's calculations relaxed for the same cut of that face. The lowest in the same cell and on the same k-mesh is taken, unless one on another mesh, or in a smaller cell that tiles this one, is clearly lower. Any with more paired anions is passed over. The table's slab is run as it stands, in this cell and on this k-mesh, and here it's 0.27 J/m² lower than the search's own. So the work of separation, the substrate's bare levels and the contact potential are that slab's. The bare film is the search's own, and may not be its lowest.", "check_against_measurements": {"summary": "The works were compared with published values for 30 pairs. The 6 pairs of solid elements, whose values rest on estimated surface energies, were 0.27 J/m² off (root mean square), but the 24 of a metal on a carbide, nitride or boride, mostly measured as liquid drops and then raised by 28% (the median by which the solid metals' calculated surface energies exceed their liquids' measured surface tensions), were 1.3 J/m² too high on average, and their differences hardly beat predicting none (1.15 against 1.26 J/m²). The work functions of 41 faces, nearly all of elements, were 0.31 eV off, and 0.11 eV too low on average. Works between other compounds, and the distance, are unchecked. About a fifth of the library was added after this comparison: most of its magnets, ordered alloys and semimetals, every crystal of over 24 atoms, and those with Pr, Nd or a noble gas.", "properties": {"work of separation": {"bar": "missed, with an error in a change of 1.18 J/m², against a bar of 0.45 and 1.44 for predicting no change", "least_change_taken_as_resolved": "1.45 J/m²"}, "contact potential": {"bar": "missed, with an error in a change of 0.41 eV, against a bar of 0.30 and 0.82 for predicting no change", "least_change_taken_as_resolved": "0.45 eV"}}}, "warnings": ["Nothing tests how far the two crystals would react in time, or whether this interface could be grown. Other faces, endings or oxygen contents can give very different values."], "caution": "Some of these results are doubtful; see the notes after them.", "substrate": {"formula": "TiSi2", "space_group": "Cmcm", "lattice_lengths_A": [3.522, 13.501, 3.563], "face": "(010)", "cells_in_the_ending": 1, "outer_planes_before_relaxing": "Si₂, Ti at 2.0 Å, Si at 2.6 Å", "on_the_relaxed_bare_face": "each element's outermost atom lies at a depth of 0.0 Å for Si and 2.9 Å for Ti", "bare_work_function_eV": 4.91}, "film": {"formula": "NbP", "space_group": "I4_1md", "lattice_lengths_A": [3.334, 3.334, 11.399], "face": "(001)", "cells_in_the_ending": 1, "outer_planes_before_relaxing": "Nb, P at 0.9 Å, Nb at 2.8 Å", "on_the_relaxed_bare_face": null, "note": "The lattice lengths are the unstrained crystal's, and the bare levels the strained film's.", "bare_work_function_eV": null}, "fit": "9 cells of NbP(001) on 8 of TiSi₂(010), with [100] along [10-1], in 100.4 Å² and 186 atoms; the film is strained by +0.8% and −0.4% in the plane and −0.1% along its normal", "values": {"work_of_separation_J_per_m2": null, "shortest_distance_across_A": null, "contact_potential_eV": null}, "standard_errors": {"work_of_separation_J_per_m2": null, "shortest_distance_across_A": null, "contact_potential_eV": null}, "definitions": {"work_of_separation_J_per_m2": "The energy to part the interface into two relaxed slabs, with the film still strained.", "shortest_distance_across_A": "The shortest distance between an atom of the substrate and one of the film.", "contact_potential_eV": "The film's work function less the substrate's, on the bare faces that join.", "standard_errors": "Rough allowances for tied endings or joined cells, a field in a slab, charge in r²SCAN's bands or a semimetal's gap on the k-mesh. They aren't statistical, and leave out the method's own error."}, "search": ["TiSi₂ ends, before relaxing and in one cell of its face, in Si₂, Ti at 2.0 Å, Si at 2.6 Å", "NbP ends, before relaxing and in one cell of its face, in Nb, P at 0.9 Å, Nb at 2.8 Å"], "other_endings": null, "bonding": null, "structure": {"cell_A": [[7.045, 7.127, 0.0], [-7.045, 7.127, 0.0], [0.0, 0.0, 40.32]], "symbols": "Ti Si Si Ti Si Si Ti Si Si Ti Si Si Ti Si Si Ti Si Si Ti Si Si Ti Si Si Ti Si Si Ti Si Si Ti Si Si Ti Si Si Ti Si Si Ti Si Si Ti Si Si Ti Si Si Ti Si Si Ti Si Si Ti Si Si Ti Si Si Ti Si Si Ti Si Si Ti Si Si Ti Si Si Ti Si Si Ti Si Si Ti Si Si Ti Si Si Ti Si Si Ti Si Si Ti Si Si Ti Si Si P Nb P Nb P Nb P Nb P Nb P Nb P Nb P Nb P Nb P Nb P Nb P Nb P Nb P Nb P Nb P Nb P Nb P Nb P Nb P Nb P Nb P Nb P Nb P Nb P Nb P Nb P Nb P Nb P Nb P Nb P Nb P Nb P Nb P Nb P Nb P Nb P Nb P Nb P Nb P Nb P Nb P Nb P Nb P Nb P Nb", "substrate_atoms": 96, "positions_from_the_learned_potential_A": [[-3.53, 4.45, 7.27], [-1.76, 6.24, 7.45], [-1.76, 4.45, 9.18], [-3.52, 6.23, 9.85], [-3.52, 4.45, 11.8], [-1.76, 6.24, 11.81], [-1.76, 4.45, 13.79], [-3.53, 6.24, 14.37], [0.0, 4.45, 15.89], [-1.8, 6.28, 16.54], [-1.69, 4.46, 18.36], [-3.49, 6.15, 18.63], [-3.53, 8.02, 7.27], [-1.76, 9.8, 7.45], [-1.76, 8.02, 9.18], [-3.52, 9.8, 9.85], [-3.52, 8.02, 11.8], [-1.76, 9.8, 11.81], [-1.76, 8.02, 13.79], [-3.52, 9.8, 14.36], [0.0, 8.02, 15.96], [-1.76, 9.79, 16.58], [-1.67, 7.99, 18.63], [-3.55, 9.89, 18.63], [-0.0, 0.89, 7.27], [1.76, 2.67, 7.45], [-5.28, 8.02, 9.18], [0.0, 2.67, 9.85], [0.0, 0.89, 11.8], [1.76, 2.67, 11.81], [-5.28, 8.02, 13.79], [0.0, 2.66, 14.35], [-3.52, 8.02, 15.95], [1.8, 2.63, 16.54], [-5.36, 8.06, 18.63], [0.0, 2.76, 18.39], [-0.0, 4.45, 7.27], [1.76, 6.24, 7.45], [1.76, 4.45, 9.18], [0.0, 6.23, 9.85], [-0.0, 4.45, 11.8], [1.76, 6.24, 11.81], [1.76, 4.45, 13.79], [-0.0, 6.25, 14.35], [3.54, 4.45, 15.95], [1.8, 6.27, 16.54], [1.7, 4.46, 18.36], [0.01, 6.16, 18.39], [-0.0, 8.02, 7.27], [1.76, 9.8, 7.45], [1.76, 8.02, 9.18], [0.0, 9.8, 9.85], [0.0, 8.02, 11.8], [1.76, 9.8, 11.81], [1.76, 8.02, 13.79], [-0.0, 9.83, 14.43], [3.53, 8.02, 15.95], [1.77, 9.79, 16.57], [1.69, 7.98, 18.61], [0.01, 9.81, 18.61], [-0.0, 11.58, 7.27], [-5.29, 6.24, 7.45], [1.76, 11.58, 9.18], [0.0, 13.36, 9.85], [0.0, 11.58, 11.8], [-5.28, 6.24, 11.81], [1.76, 11.58, 13.79], [0.0, 13.33, 14.43], [-3.53, 4.45, 15.95], [-5.28, 6.24, 16.58], [1.75, 11.58, 18.57], [-0.01, 13.36, 18.61], [3.52, 4.45, 7.27], [5.28, 6.24, 7.45], [-1.76, 11.58, 9.18], [3.52, 6.23, 9.85], [3.52, 4.45, 11.8], [5.28, 6.24, 11.81], [-1.76, 11.58, 13.79], [3.53, 6.24, 14.37], [0.0, 11.58, 16.11], [5.29, 6.24, 16.57], [-1.75, 11.58, 18.57], [3.49, 6.16, 18.6], [3.52, 8.02, 7.27], [-1.76, 2.67, 7.45], [5.28, 8.02, 9.18], [3.52, 9.8, 9.85], [3.52, 8.02, 11.8], [-1.76, 2.67, 11.81], [5.28, 8.02, 13.79], [3.52, 9.8, 14.37], [0.0, 0.89, 15.96], [-1.79, 2.64, 16.54], [5.36, 8.06, 18.6], [3.56, 9.88, 18.6], [2.35, 11.59, 33.05], [-2.34, 4.46, 32.17], [1.18, 12.77, 30.23], [-3.52, 5.64, 29.27], [0.01, 11.58, 27.38], [2.35, 11.58, 26.44], [1.18, 10.39, 24.55], [3.53, 10.38, 23.61], [2.31, 11.58, 21.75], [-2.44, 4.48, 20.77], [-2.34, 6.83, 33.05], [0.01, 6.83, 32.17], [-3.52, 8.02, 30.23], [-1.17, 8.02, 29.27], [-4.69, 6.83, 27.38], [-2.34, 6.83, 26.44], [-3.5, 5.63, 24.54], [-1.15, 5.63, 23.59], [-2.34, 6.82, 21.73], [-0.02, 6.94, 20.78], [0.01, 9.21, 33.05], [2.36, 9.21, 32.17], [-1.17, 10.39, 30.23], [1.18, 10.39, 29.27], [-2.34, 9.21, 27.38], [0.01, 9.21, 26.44], [-1.16, 8.01, 24.54], [1.19, 8.02, 23.62], [0.01, 9.25, 21.76], [2.33, 9.23, 20.82], [4.7, 9.21, 33.05], [0.01, 2.08, 32.17], [3.53, 10.39, 30.23], [-1.17, 3.27, 29.27], [2.35, 9.21, 27.38], [4.7, 9.21, 26.44], [3.53, 8.02, 24.55], [5.86, 8.02, 23.62], [4.7, 9.2, 21.69], [0.03, 1.97, 20.78], [0.01, 4.46, 33.05], [2.36, 4.46, 32.17], [-1.17, 5.64, 30.23], [1.18, 5.64, 29.27], [-2.34, 4.46, 27.38], [0.01, 4.46, 26.44], [-1.17, 3.27, 24.53], [1.17, 3.28, 23.59], [0.01, 4.46, 21.59], [2.45, 4.43, 20.77], [2.35, 6.83, 33.05], [4.71, 6.83, 32.17], [1.18, 8.02, 30.23], [3.53, 8.02, 29.27], [0.01, 6.83, 27.38], [2.35, 6.83, 26.44], [1.18, 5.64, 24.53], [3.53, 5.66, 23.61], [2.36, 6.84, 21.69], [4.73, 6.81, 20.81], [0.01, 13.96, 33.05], [-4.69, 6.83, 32.17], [5.88, 8.02, 30.23], [-5.86, 8.02, 29.27], [4.7, 6.83, 27.38], [0.01, 13.96, 26.44], [-1.18, 12.78, 24.55], [1.18, 12.76, 23.63], [0.0, 13.92, 21.75], [-4.69, 6.84, 20.87], [-4.69, 9.21, 33.05], [-2.34, 9.21, 32.17], [1.18, 3.27, 30.23], [-3.52, 10.39, 29.27], [0.01, 2.08, 27.38], [-4.69, 9.21, 26.44], [-5.87, 8.03, 24.54], [-3.52, 8.02, 23.62], [-4.7, 9.21, 21.73], [-2.35, 9.2, 20.87], [-2.34, 11.59, 33.05], [0.01, 11.59, 32.17], [3.53, 5.64, 30.23], [-1.17, 12.77, 29.27], [2.35, 4.46, 27.38], [-2.34, 11.58, 26.44], [-3.53, 10.4, 24.54], [-1.17, 10.4, 23.63], [-2.3, 11.58, 21.75], [0.0, 11.58, 20.61]], "relaxed_positions_A": [[-3.53, 4.45, 7.27], [-1.76, 6.24, 7.45], [-1.76, 4.45, 9.18], [-3.52, 6.23, 9.85], [-3.52, 4.45, 11.8], [-1.76, 6.24, 11.81], [-1.76, 4.45, 13.79], [-3.53, 6.24, 14.38], [0.0, 4.45, 15.92], [-1.79, 6.26, 16.56], [-1.7, 4.46, 18.42], [-3.51, 6.15, 18.67], [-3.53, 8.02, 7.27], [-1.76, 9.8, 7.45], [-1.76, 8.02, 9.18], [-3.52, 9.8, 9.85], [-3.52, 8.02, 11.8], [-1.76, 9.8, 11.81], [-1.76, 8.02, 13.79], [-3.52, 9.8, 14.38], [0.0, 8.02, 15.96], [-1.76, 9.79, 16.56], [-1.68, 8.0, 18.67], [-3.53, 9.88, 18.67], [-0.0, 0.89, 7.27], [1.76, 2.67, 7.45], [-5.28, 8.02, 9.18], [0.0, 2.67, 9.85], [0.0, 0.89, 11.8], [1.76, 2.67, 11.81], [-5.28, 8.02, 13.79], [0.0, 2.67, 14.35], [-3.52, 8.02, 15.98], [1.79, 2.65, 16.56], [-5.37, 8.04, 18.67], [-0.0, 2.74, 18.45], [-0.0, 4.45, 7.27], [1.76, 6.24, 7.45], [1.76, 4.45, 9.18], [0.0, 6.23, 9.85], [0.0, 4.45, 11.8], [1.76, 6.24, 11.81], [1.76, 4.45, 13.79], [-0.0, 6.24, 14.35], [3.53, 4.45, 15.97], [1.79, 6.26, 16.54], [1.7, 4.45, 18.42], [0.0, 6.17, 18.45], [-0.0, 8.02, 7.27], [1.76, 9.8, 7.45], [1.76, 8.02, 9.18], [0.0, 9.8, 9.85], [0.0, 8.02, 11.8], [1.76, 9.8, 11.81], [1.76, 8.02, 13.79], [-0.0, 9.82, 14.38], [3.52, 8.02, 16.0], [1.76, 9.8, 16.55], [1.66, 7.98, 18.67], [0.01, 9.81, 18.61], [-0.0, 11.58, 7.27], [-5.29, 6.24, 7.45], [1.76, 11.58, 9.18], [0.0, 13.36, 9.85], [0.0, 11.58, 11.8], [-5.28, 6.24, 11.81], [1.76, 11.58, 13.79], [0.0, 13.35, 14.38], [-3.53, 4.46, 15.97], [-5.29, 6.24, 16.56], [1.74, 11.58, 18.54], [-0.01, 13.35, 18.61], [3.52, 4.45, 7.27], [5.28, 6.24, 7.45], [-1.76, 11.58, 9.18], [3.52, 6.23, 9.85], [3.52, 4.45, 11.8], [5.28, 6.24, 11.81], [-1.76, 11.58, 13.79], [3.53, 6.24, 14.39], [0.0, 11.58, 16.03], [5.29, 6.23, 16.55], [-1.74, 11.59, 18.54], [3.49, 6.13, 18.66], [3.52, 8.02, 7.27], [-1.76, 2.67, 7.45], [5.28, 8.02, 9.18], [3.52, 9.8, 9.85], [3.52, 8.02, 11.8], [-1.76, 2.67, 11.81], [5.28, 8.02, 13.79], [3.52, 9.8, 14.39], [-0.0, 0.89, 15.96], [-1.79, 2.65, 16.54], [5.39, 8.06, 18.67], [3.55, 9.9, 18.66], [2.35, 11.58, 33.16], [-2.34, 4.46, 32.28], [1.18, 12.77, 30.34], [-3.52, 5.64, 29.38], [0.0, 11.58, 27.49], [2.35, 11.58, 26.55], [1.18, 10.39, 24.65], [3.52, 10.38, 23.69], [2.3, 11.59, 21.8], [-2.44, 4.47, 20.84], [-2.34, 6.83, 33.16], [0.01, 6.83, 32.28], [-3.52, 8.02, 30.34], [-1.17, 8.02, 29.38], [-4.69, 6.83, 27.49], [-2.35, 6.83, 26.55], [-3.51, 5.64, 24.64], [-1.16, 5.63, 23.67], [-2.35, 6.82, 21.81], [-0.02, 6.92, 20.87], [0.0, 9.21, 33.16], [2.36, 9.21, 32.28], [-1.17, 10.39, 30.34], [1.18, 10.39, 29.38], [-2.34, 9.21, 27.49], [0.0, 9.21, 26.55], [-1.16, 8.01, 24.64], [1.19, 8.02, 23.7], [0.0, 9.25, 21.82], [2.32, 9.22, 20.88], [4.7, 9.21, 33.16], [0.01, 2.08, 32.28], [3.53, 10.39, 30.34], [-1.17, 3.27, 29.38], [2.35, 9.21, 27.49], [4.7, 9.21, 26.55], [3.53, 8.02, 24.65], [5.86, 8.02, 23.7], [4.7, 9.21, 21.78], [0.03, 1.99, 20.87], [0.0, 4.46, 33.16], [2.36, 4.46, 32.28], [-1.17, 5.64, 30.34], [1.18, 5.64, 29.38], [-2.34, 4.46, 27.49], [0.0, 4.45, 26.55], [-1.17, 3.27, 24.63], [1.16, 3.28, 23.67], [0.0, 4.46, 21.68], [2.45, 4.44, 20.84], [2.35, 6.83, 33.16], [4.7, 6.83, 32.28], [1.18, 8.02, 30.34], [3.53, 8.02, 29.38], [0.0, 6.83, 27.49], [2.35, 6.83, 26.55], [1.18, 5.64, 24.63], [3.53, 5.65, 23.69], [2.35, 6.83, 21.78], [4.73, 6.81, 20.88], [0.0, 13.96, 33.16], [-4.69, 6.83, 32.28], [5.88, 8.02, 30.34], [-5.87, 8.02, 29.38], [4.7, 6.83, 27.49], [0.0, 13.96, 26.55], [-1.18, 12.78, 24.65], [1.17, 12.76, 23.72], [0.01, 13.91, 21.81], [-4.7, 6.84, 20.93], [-4.69, 9.21, 33.16], [-2.34, 9.21, 32.28], [1.18, 3.27, 30.34], [-3.52, 10.39, 29.38], [0.0, 2.08, 27.49], [-4.69, 9.21, 26.55], [-5.87, 8.03, 24.64], [-3.52, 8.02, 23.7], [-4.69, 9.21, 21.81], [-2.34, 9.2, 20.93], [-2.34, 11.58, 33.16], [0.01, 11.59, 32.28], [3.53, 5.64, 30.34], [-1.17, 12.77, 29.38], [2.35, 4.46, 27.49], [-2.35, 11.58, 26.55], [-3.53, 10.4, 24.64], [-1.17, 10.4, 23.72], [-2.29, 11.57, 21.8], [0.0, 11.58, 20.69]], "largest_force_eV_per_A": 0.025}, "notes_on_the_results": {"warnings": ["Alone, the slab of TiSi₂ has rearranged, moving an atom of Si by 2.1 Å. Its bare levels are that slab's, and the work is measured against it.", "The method joins the film to the table's slab again only where under 0.5 J/m² of work is left, so this joined cell is the search's own, and may not be the lowest. A lower one would have a higher work, and could have another line-up and dipole.", "The comparison with measurements had each search's own bare slabs and joined cell, so it doesn't test a work that is found this way.", "Another pair of endings ties with the first, in this ranking or in the potential's alone, so its values could have come first."], "why_null": "Values of work_of_separation_J_per_m2, shortest_distance_across_A, contact_potential_eV, other_endings, bonding, on_the_relaxed_bare_face and bare_work_function_eV that aren't known to be sound are left out."}, "run_times": ["structure search with the learned potential PET-MAD and D3 (186 atoms): 242 s on 16 vCPUs (AMD EPYC).", "r²SCAN+rVV10 relaxation of a slab in our DFT code, 7 runs (90 to 186 atoms): 76 to 385 s each on 16 vCPUs (AMD EPYC).", "r²SCAN+rVV10 single point of a slab in our DFT code, 3 runs (186 atoms): 179 to 197 s each on 60 vCPUs (Intel Xeon).", "r²SCAN+rVV10 single point of a slab in our DFT code, 4 runs (90 to 96 atoms): 52 to 106 s each on 16 vCPUs (AMD EPYC, Intel Xeon).", "r²SCAN+rVV10 single point of the table's slab in our DFT code (96 atoms): 107 s on 16 vCPUs (Intel Xeon)."]}